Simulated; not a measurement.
{"formula": "GdPt2", "space_group": "Fd-3m", "property": "relaxed structure and ground state", "method": {"name": "r²SCANh", "program": "dft", "in_general": "The crystal is relaxed with density functional theory in a plane-wave PAW code, using r²SCANh, a hybrid of r²SCAN with a tenth of exact exchange, with spin. DFT starts from a learned potential's guess (PET-MAD or PET-OMat) where that lies near the starting structure, and from the starting structure too where the guess goes far. A few collinear magnetic orders are tried wherever a moment survives, and the relaxation keeps the starting symmetry unless such an order lowers it. All this is at 0 K, for perfectly ordered crystals, without zero-point energy, spin–orbit coupling, a Hubbard U or long-range dispersion forces. Here r²SCAN relaxes each crystal first and searches its magnetic orders. r²SCANh then relaxes it again on a coarser k-mesh, and its energy is corrected to the usual mesh by the change that r²SCAN shows between the two. That leaves an error of about 2 meV per atom in an insulator, and up to 20 in a metal. Where both functionals give a crystal no moments and a gap of over 0.15 eV, and r²SCAN shows that the coarser mesh displaces its structure, that is corrected in the same way."}, "notes": ["r²SCANh began from r²SCAN's result, and ran on a coarser k-mesh. Its energy is corrected to the usual mesh by the change that r²SCAN shows between the two, which in a metal leaves it uncertain by 5 to 20 meV per atom."], "structure": {"origin_choice": 2, "cell": {"a": 7.664}, "sites": [["Gd", "8a", 0.125, 0.125, 0.125], ["Pt", "16d", 0.5, 0.5, 0.5]], "relaxed_in": "r²SCANh", "starting_structure": "a measured one from the Crystallography Open Database", "before_relaxation": {"space_group": "Fd-3m", "origin_choice": 2, "cell": {"a": 7.634}, "sites": [["Gd", "8a", 0.125, 0.125, 0.125], ["Pt", "16d", 0.5, 0.5, 0.5]]}}, "values": {"volume_Å3_per_atom": 18.76, "density_g_per_cm3": 16.15, "formation_energy_eV_per_atom": -1.176, "band_gap_eV": 0.0, "magnetic_order": "ferromagnetic", "net_spin_moment_μB_per_formula_unit": 7.15, "largest_atomic_spin_moment_μB": 7.13}, "measured": ["Measured at an unlisted temperature: a = 7.634 Å (Journal of Physics F 6, 1125, 1976; COD 1522996). The relaxed volume is 1.2% larger."], "notes_on_the_results": {"notes": ["Relaxed GdPt₂: space group Fd-3m, 6 atoms in the primitive cell, 18.76 Å³ per atom, 16.15 g/cm³", "Neighbours: Gd has 12 Pt at 3.18 Å and 4 Gd at 3.32 Å. Pt has 6 Pt at 2.71 Å and 6 Gd at 3.18 Å [icosahedron].", "Formation energy: −1.176 eV per atom, from ferromagnetic hcp Gd (space group P6_3/mmc) and fcc Pt (space group Fm-3m, ferromagnetic in the lowest state that our search found in r²SCANh, unlike the real metal).", "Magnetism: ferromagnetic, with a net moment of 7.15 μB per formula unit (μ₀M = 1.480 T). The moments within atomic spheres, whose radii are about 0.4 of each atom's shortest bond and so grow with it, are Gd 7.13, Pt −0.08 μB. r²SCAN searched the magnetic orders from five collinear starts, and its best with opposed spins was then relaxed in r²SCANh too. In r²SCANh that lies 3.8 meV per Gd above parallel spins, give or take 60 on these k-meshes, which is too little to rank them. In r²SCAN itself, the best order with opposed spins lies 1.3 meV per Gd above parallel spins.", "r²SCAN had relaxed the crystal to 18.85 Å³ per atom.", "Band gap (r²SCANh): none, so it is a metal."]}, "run_times": {"this_calculation": ["r²SCAN single point, 10 runs (spin-polarised): from 4 s (6 atoms, 7×7×7 k-mesh, light settings) to 17 s (12 atoms, 64 k-points) on 4 vCPUs, summing to 1.9 min.", "r²SCAN single point, 5 runs (12 atoms, spin-polarised): from 7 s (256 k-points, light settings) to 41 s (500 k-points) on 16 vCPUs, summing to 82 s.", "r²SCAN relaxation (6 atoms, 7×7×7 k-mesh, spin-polarised, 4 steps): 9 s on 4 vCPUs (AMD EPYC).", "r²SCANh single point, 4 runs (spin-polarised): from 30 s (6 atoms, 128 k-points) to 1.8 min (12 atoms, 64 k-points) on 16 vCPUs (AMD EPYC), summing to 4.7 min.", "PBEsol+U single point, 4 runs (spin-polarised): from 5 s (6 atoms, 3×3×3 k-mesh) to 8 s (12 atoms, 16 k-points) on 4 vCPUs (Intel Xeon), summing to 27 s.", "PBEsol+U search for the lowest filling of the orbitals, 2 runs (spin-polarised, light settings): 6 s (6 atoms, 3×3×3 k-mesh) and 21 s (12 atoms, 16 k-points) on 4 vCPUs (Intel Xeon).", "r²SCANh relaxation, 2 runs (spin-polarised): 1.7 min (6 atoms, 128 k-points, 4 steps) and 7.8 min (12 atoms, 64 k-points, 5 steps) on 16 vCPUs (AMD EPYC).", "Together these used 4.4 vCPU-hours."]}}